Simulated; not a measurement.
{"formula": "NiAuSe2", "space_group": "P6_3/mmc", "property": "relaxed structure and formation energy", "method": {"name": "r²SCAN", "program": "our DFT code", "known_error": "On magnetic metals in our tests, it missed measured formation enthalpies by 0.08 eV per atom and volumes by 2% on average. Its competing phases and elements may have used any of our builds. Put on one zero, their energies agreed within 0.13 meV per atom in nine of ten, but about one magnetic run in fifty ended in another state."}, "notes": ["A learned potential took the relaxation's first steps, and DFT finished it. No distortion of lower symmetry was looked for, except any that an order of spins or orbitals brings, so the crystal may be unstable against one.", "The values with spin–orbit coupling rest on a further run, with no atom moved and the spins started along c. All the others leave it out. In our tests on six compounds, our DFT code and VASP differed by 0.01 eV per atom on average in the coupling's effect on the formation energy.", "The hull is built from a list of measured and predicted phases of these elements, in the same method. Most of those were relaxed by a learned potential and then loosely by DFT, which in a few left the potential's cell as it was.", "In our tests the cohesive energies of 22 transition metals missed by 0.4 eV per atom on average, and a compound carries its elements' errors in proportion.", "The states at the Fermi level are averaged over about 0.1 eV.", "The formation energy is relative to ferromagnetic fcc Ni, fcc Au and trigonal Se.", "Our list of phases has no other structure of this formula, so none was compared.", "Without a U, r²SCAN can turn an insulating sulfide or selenide with moments into a metal, as r²SCAN did GaV₄S₈ in our tests, though most such metals had no gap in HSE06 either.", "r²SCAN can give a metal moments that are too large, or that the real one lacks, and can choose the wrong order."], "structure": {"cell": {"a": 3.578, "c": 14.746}, "sites": [["Ni", "2a", 0, 0, 0], ["Au", "2c", "1/3", "2/3", 0.25], ["Se", "4f", "1/3", "2/3", 0.086]], "relaxed_in": "r²SCAN", "before_relaxation": {"source": "a calculated one from the Alexandria database", "space_group": "P6_3/mmc", "cell": {"a": 3.607, "c": 14.8}, "sites": [["Ni", "2a", 0, 0, 0], ["Au", "2c", "1/3", "2/3", 0.25], ["Se", "4f", "1/3", "2/3", 0.0835]]}}, "values": {"formation_energy_eV_per_atom": -0.238, "energy_above_hull_meV_per_atom": 20, "cohesive_energy_eV_per_atom": 3.52, "band_gap_eV": 0.0, "states_at_fermi_level_per_eV_per_atom": 0.3, "unenhanced_sommerfeld_coefficient_mJ_per_K2_per_mol_of_atoms": 0.7, "density_g_per_cm3": 8.4, "volume_Å3_per_atom": 20.44, "magnetic_order": "antiferromagnetic", "kind_of_order_is_decided_in_this_method": true, "net_moment_μB_per_formula_unit": 0.0, "formation_energy_with_spin_orbit_eV_per_atom": -0.228, "band_gap_with_spin_orbit_eV": 0.0, "states_at_fermi_level_with_spin_orbit_per_eV_per_atom": 0.28, "dimensions_of_bonding": 3, "is_polar": false, "nearest_neighbours_Å": {"Au–Se": 2.42, "Ni–Se": 2.42}, "neighbours": {"Ni": "6 Se at 2.42 Å [NiSe₆ octahedron, angles 85 to 95°]", "Au": "2 Se at 2.42 Å (180° apart)", "Se": "1 Au at 2.42 Å and 3 Ni at 2.42 Å"}, "shortest_distances_of_other_pairs_Å": {"Ni–Ni": 3.58, "Au–Au": 3.58}, "lowest_mixture_of_other_formulas": [{"formula": "Ni3Se4", "space_group": "Fd-3m", "share_of_atoms": 0.583, "formation_energy_eV_per_atom": -0.368, "structure_is_from": "the Materials Project"}, {"formula": "AuSe", "space_group": "C2/m", "share_of_atoms": 0.333, "formation_energy_eV_per_atom": -0.132, "structure_is_from": "the Materials Project"}, {"formula": "Au", "share_of_atoms": 0.083}], "energy_above_that_mixture_meV_per_atom": 20}, "notes_on_the_results": {"notes": ["Through its 6 Se, Ni shares edges with 6 Ni. That count leaves out Au.", "Its electrons could fill whole bands, but these overlap the next by at least 1.49 eV."]}, "run_times": {"relaxation_and_ground_state": ["The learned potential PET-OMat, first guess at the structure, which DFT may not use (8 atoms): 8 s on 4 vCPUs (Intel Xeon).", "Our DFT code, r²SCAN single point, 8 runs (8 atoms): from 15 s (363 k-points, light settings) to 47 s (784 k-points, spin-polarised) on 4 vCPUs, summing to 3.6 min.", "Our DFT code, r²SCAN single point, 8 runs (spin-polarised): from 18 s (16 atoms, 242 k-points, light settings) to 73 s (32 atoms, 108 k-points, light settings) on 16 vCPUs (AMD EPYC), summing to 4.6 min.", "Our DFT code, r²SCAN relaxation, 3 runs (spin-polarised): from 16 s (8 atoms, 363 k-points, 6 steps) to 60 s (16 atoms, 392 k-points, 5 steps) on 16 vCPUs (AMD EPYC), summing to 1.8 min.", "Our DFT code, r²SCAN single point with band energies (8 atoms, 784 k-points, bands at 183 k-points, spin-polarised): 32 s on 16 vCPUs (AMD EPYC).", "Our DFT code, r²SCAN single point with density of states (8 atoms, 128 k-points, 1,024-point k-mesh for the density of states, spin-polarised): 14 s on 16 vCPUs (AMD EPYC).", "Our DFT code, r²SCAN+SOC single point with density of states (8 atoms, 128 k-points, 1,024-point k-mesh for the density of states): 22 s on 16 vCPUs (AMD EPYC).", "Together these used 2.3 vCPU-hours."]}}